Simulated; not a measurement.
{"fragment": "CHNH", "formula": "CH2N", "face": "Ni₂Al₃(10-11)", "about": "Part of a network of reactions for the thermal atomic layer deposition of Ni2Al3 on itself. The slab was cut from the crystal at rev-vdW-DF2's lattice (a = 4.023, c = 4.895 Å), and is 8.5 Å thick, with its lowest 56% of atoms held and Al outermost. In rev-vdW-DF2 it had the lowest surface energy of 27 endings of 9 low-index faces that aren't polar, each in its smallest cell, at chemical potentials midway between those of the film's equilibria with its two neighbouring solids. In rev-vdW-DF2's tests of this slab with Cl, CO and an adatom, a finer k-mesh than the energies' moved an energy of adsorption by up to 0.01 eV (0.9%), a wider cell (where the site was the same) by 0.01 eV (0.9%), and more held layers by 0.04 eV (2.9%), where the percentages are of those energies' mean size.", "method": "Plane-wave PAW DFT. rev-vdW-DF2 made the structures and vibrations, from starts that learned potentials proposed, and r²SCAN+rVV10, optB88-vdW and RPBE are single points on those structures. optB88-vdW is close kin to rev-vdW-DF2, so their agreement shows little, and RPBE has no dispersion, so it binds large fragments too weakly. A star marks what is adsorbed. Each fragment is alone in its cell on a clean face, where a film that grows is crowded and rough. Energies are electronic, with no zero-point energy unless they say so. The slab is Al60Ni30, with its lowest 50 atoms held, in a cell of 1.21 nm² by 25 Å, with a dipole correction. Its k-mesh is 2×2 shifted for structures and 3×3 for energies, which are extrapolated from a Gaussian smearing of 0.2 eV. Each energy had a search for lower electronic states. rev-vdW-DF2's also tested for a magnet, and the other methods have spin only where it found one. Free molecules and solids were relaxed in rev-vdW-DF2 too, in cells and meshes of their own, and each method has one cutoff for them and the slab. Atoms count as bonded within 1.22 times the sum of their covalent radii plus 0.1 Å, and hollows of different stacking aren't told apart. Wavenumbers are with the slab held still, so by the reduced mass the stretch of a bond to one of its atoms is too low, by up to about half where that atom is much the lighter.", "search": "The learned potential PET-MAD relaxed 40 starts, which were made by docking it at random sites. It then tried 16 changes to the lowest. Another learned potential relaxed 96 more starts. DFT relaxed 2 of the proposed structures.", "known_errors": ["Against 9 binding energies of H, O and small molecules on Ru, Rh and Ir, derived from measurements, the mean absolute error was 0.33 eV (29% of the mean size) in rev-vdW-DF2, 0.49 (43%) in r²SCAN+rVV10, 0.33 (29%) in optB88-vdW and 0.29 (25%) in RPBE. In rev-vdW-DF2, all of them were too strong. RPBE's error is mostly that of NH₃ and two alkanes, which it binds too weakly or not at all. In rev-vdW-DF2, 7 differences between them of over 0.2 eV (0.61 on average) were 25% off, and 100% had the right sign. So rev-vdW-DF2 missed our pass mark (0.2 eV and 25%, with differences under 50% off and 85% right in sign). Trends between faces are barely tested. No measured case had a halogen, a precursor or a large ligand, or was on Mo or a compound.", "A random 75 early fragments were searched again, about three times as hard and from another seed. In rev-vdW-DF2 that found a state over 0.1 eV lower (3% of a mean formation energy) in 6 of them, by at most 0.8 eV. The larger ones among them had had about 50 to 65 starts on PET-MAD, where later ones have 112."], "formation_energy_eV": {"reaction": "CH4(g) + NH3(g) → CHNH* + 2.5 H2(g)", "rev-vdW-DF2": 0.12, "r²SCAN+rVV10": 0.19, "optB88-vdW": -0.01, "RPBE": 0.89, "range": "0.90 eV, 298% of their mean size (0.20 eV without RPBE)", "signs": "too near zero to tell"}, "in_rev-vdW-DF2": {"bonded": "C to 2 Al; N to 2 Al", "bonds_to_the_slab_Å": {"C1–Al(s)": [2.0, 2.04], "N3–Al(s)": [1.94, 1.99]}, "own_bonds_Å": {"C1–H2": 1.1, "C1–N3": 1.5, "N3–H4": 1.03}, "bader_charge_e": -2.23, "bader_charges_e": {"C1": -1.02, "H2": 0.01, "N3": -1.58, "H4": 0.36}, "work_function_eV": {"clean": 3.87, "with_it": 3.63}, "largest_move_of_a_slab_atom_Å": 0.3, "wavenumbers_cm-1": "292 382 424 490 522 615 731 896 1045 1238 2963 3358", "poses_and_their_eV_above_it_on_the_structures_mesh": [["C to 2 Al; N to 2 Al", 0.0], ["C to 2 Al; N to 2 Al", 0.44]], "structure_Å": "C1 0.00 0.00 1.29; H2 -0.17 0.38 2.31; N3 0.39 -1.45 1.28; H4 0.53 -1.85 2.21; Al(s) -1.56 0.43 0.05; Al(s) 1.16 1.10 0.09; Al(s) 1.92 -1.75 0.04; Al(s) -0.79 -2.35 0.03"}, "run_times": ["a search for a fragment's poses with the learned potential PET-MAD (94 atoms): 176 s on 16 vCPUs (AMD EPYC).", "relaxations with a learned potential, and not DFT (94 atoms): 16 s on one shared H100.", "rev-vdW-DF2 relaxation of a slab, 3 runs (90 to 94 atoms): 31 to 72 s each on 16 vCPUs (AMD EPYC).", "rev-vdW-DF2 single point on a slab, with a search for lower electronic states, 3 runs (90 to 94 atoms): 43 to 650 s each on 16 vCPUs (Intel Xeon).", "r²SCAN+rVV10 single point on a slab, with a search for lower electronic states, 2 runs (90 to 94 atoms): 132 to 135 s each on 16 vCPUs (AMD EPYC).", "optB88-vdW single point on a slab, with a search for lower electronic states, 2 runs (90 to 94 atoms): 32 to 40 s each on 16 vCPUs (AMD EPYC).", "RPBE single point on a slab, with a search for lower electronic states, 2 runs (90 to 94 atoms): 42 to 101 s each on 16 vCPUs (AMD EPYC, Intel Xeon).", "rev-vdW-DF2 force constants of an adsorbate by finite differences in the DFT code (94 atoms): 285 s on 16 vCPUs (AMD EPYC)."]}